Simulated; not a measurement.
{"material": "amorphous Ge₈As₇Se₇₈S₇", "family": "selector and phase-change alloys", "design": {"base": "Se", "second": "S", "second_percent": 7, "third": "Ge", "third_percent": 8, "fourth": "As", "fourth_percent": 7}, "nominal_atomic_percent": {"As": 7.0, "Ge": 8.0, "S": 7.0, "Se": 78.0}, "method": "A learned potential (a NEP) cooled 6 melts of about 100 atoms (starting temperature 1200 K) at 0.7 K/ps, under 0.3 GPa, and another, PET-MAD, annealed them. r²SCAN+rVV10 then relaxed each glass's atoms and volume at 0 K. The melts were cooled under a load, which was chosen to bring six trial glasses near their measured densities. So fast a quench leaves more disorder than a real glass has, and the composition may really crystallise or unmix. The cells were relaxed in r²SCAN+rVV10 at one k-point, without spin, first by VASP and then more tightly by our DFT code, which moved a cell's atoms by up to 2.21 Å. The density, the neighbours, the spectrum and HSE06's levels are our DFT code's, of the cells as it left them. The moduli, the formation energy and any dielectric constant are VASP's, of the cells as VASP had left them. A cell counts as relaxed if no force is over 0.15 eV/Å. A learned potential proposes how the ions follow a strain or a field, and directions in which it slides are pinned. That can leave one cell's modulus a fifth too high. The moduli are Voigt's averages, an upper bound. Neighbours are counted within 0.4 Å of the sum of their covalent radii but not across four-membered rings, and their means are over the atoms. The mean bond length averages each kind of bond's median. The formation energy is from the elements' crystals and molecules, whose runs had their own cutoff and k-meshes, with no correction. The electrons' responses are plain r²SCAN's. The spectrum is our DFT code's, of independent electrons on a 2×2×2 mesh, with the empty bands raised by HSE06's shift. Tauc's line is fitted where α is 100,000 to 400,000 per cm. The index is at 1550 nm, from that spectrum alone. The index leaves out the defects' absorption, below the Tauc gap or under 0.25 eV in r²SCAN. From that cut up to the foot of the range of Tauc's fit, or to 0.2 eV above the cut if that is higher, ε₂ is capped by a curve of Tauc's form, (1 − cut/E)², which is scaled to meet the spectrum there, so that ε₂ falls to zero with no step. That shape is a choice. The index's standard error holds the cut and the cap still. A nearly gapless cell's index can be a fifth from the others'. In plain r²SCAN the mean gap of the cells is 1.20 eV at Γ, but 1.12 eV on the spectrum's mesh, so a gap at Γ can overstate a cell's band gap.", "check_against_measurements": {"summary": "Against measurements on chalcogenide films and glasses, this method's mean error, and its root-mean-square error in a change, were: density 3% low and 4% (32 cases, and 1 with no value); Young's modulus 14% low and 20% (32 cases); index 7% high and 11% (18 cases); dielectric constant κ 4% high and 24% (8 cases, and 2 with no value); Tauc gap 22% low and 29% (27 cases). Over amorphous materials of all sorts, they were 1% high and 2% for 50 bond lengths, and 1% high and 13% for 53 coordination numbers. Between like materials the Tauc gap did no better than predicting no change. There were too few cases to judge dielectric constant κ. No formation energy or thermal conductivity was compared. The check didn't have the cap on the spectrum, or our DFT code's relaxation, spectra and levels, so the errors with those are untested.", "properties": {"density": {"bar": "met", "least_change_taken_as_resolved": "10%"}, "Young's modulus": {"bar": "missed, with an error in a change of 20%, against a bar of 13% and 44% for predicting no change", "least_change_taken_as_resolved": "22%"}, "refractive index": {"bar": "missed, with an error in a change of 11%, against a bar of 3.5% and 22% for predicting no change", "least_change_taken_as_resolved": "13%"}, "mean bond length": {"bar": "missed, with an error in a change of 2.7% among films, against a bar of 2% and 22% for predicting no change", "least_change_taken_as_resolved": "4%"}, "mean coordination number": {"bar": "missed, with an error in a change of 13% (15% among films), against a bar of 10% and 69% for predicting no change", "least_change_taken_as_resolved": "17%"}}, "failed": {"Tauc gap, between like materials": "an error in a change of 29%, against a bar of 9% and 24% for predicting no change"}}, "density_g_per_cm3": {"mean": 4.09, "standard_error": 0.029, "cells": 6}, "youngs_modulus_gpa": null, "refractive_index": {"mean": 2.588, "standard_error": 0.017, "cells": 6}, "static_dielectric_constant": {"mean": 8.789, "standard_error": 0.153, "cells": 3}, "tauc_gap_ev": {"mean": 1.547, "standard_error": 0.028, "cells": 6}, "mean_coordination": {"mean": 2.237, "standard_error": 0.003, "cells": 6}, "mean_bond_length_angstrom": {"mean": 2.361, "standard_error": 0.003, "cells": 6}, "formation_energy_ev_per_atom": {"mean": -0.003, "standard_error": 0.002, "cells": 6}, "reuss_lower_bound_on_youngs_modulus_gpa": null, "neighbours": {"As": {"S": {"number": 0.31, "median_distance_angstrom": 2.282}, "Se": {"number": 2.69, "median_distance_angstrom": 2.431}}, "Ge": {"S": {"number": 0.625, "median_distance_angstrom": 2.238}, "Se": {"number": 3.375, "median_distance_angstrom": 2.382}}, "S": {"As": {"number": 0.31, "median_distance_angstrom": 2.282}, "Ge": {"number": 0.714, "median_distance_angstrom": 2.238}, "S": {"number": 0.048, "median_distance_angstrom": 2.094}, "Se": {"number": 0.929, "median_distance_angstrom": 2.212}}, "Se": {"As": {"number": 0.242, "median_distance_angstrom": 2.431}, "Ge": {"number": 0.347, "median_distance_angstrom": 2.382}, "S": {"number": 0.084, "median_distance_angstrom": 2.212}, "Se": {"number": 1.336, "median_distance_angstrom": 2.36}}}, "spectrum": {"note": "Near and below the gap it includes the defect states that so fast a quench leaves. There one cell's transition can dominate, and so coarse a mesh can exaggerate it.", "photon_energy_ev": [0.5, 1.0, 1.5, 2.0, 2.5, 3.0, 3.5, 4.0, 4.5], "epsilon_2": [0.0, 0.0, 0.039, 1.103, 3.656, 5.757, 7.127, 7.569, 7.223]}, "each_cells_hse06_gap_between_levels_at_gamma_ev": [1.371, 1.731, 1.759, 1.844, 1.961, 1.942], "hse06_shift_of_the_spectrum_ev": 0.582, "each_cells_refractive_index": [2.58, 2.598, 2.547, 2.658, 2.593, 2.551], "notes_on_the_results": {"why_null": "Values of youngs_modulus_gpa and reuss_lower_bound_on_youngs_modulus_gpa that aren't known to be sound are left out.", "remarks": ["Cell 1 gave no response to a field. As VASP had left it, its gap in r²SCAN is under 0.25 eV, which is too narrow for a finite field.", "Cell 3 gave no elastic constants. They came out unstable, which this method's noise can cause.", "HSE06's highest filled and lowest empty levels at Γ may be a defect's.", "HSE06's shift is how much further apart it puts the six levels on each side of the gap, on average, than r²SCAN does.", "Tauc's line is fitted to the cells' mean r²SCAN spectrum of independent electrons, raised by HSE06's shift, where α is 100,000 to 400,000 cm⁻¹.", "The cells that have a spectrum have a mean density of 4.090 g/cm³.", "The index depends on the place and the shape of its cut. With a linear ramp from 0.2 eV below the cut to 0.2 eV above it, in place of the cap, it would be 2.589."]}, "run_times": ["melt and quench on a learned NEP in LAMMPS, and an anneal on PET-MAD-S 1.6, 6 runs (97 to 103 atoms): 740 to 1,016 s each on 4 vCPUs (AMD EPYC).", "r²SCAN+rVV10 relaxation in our DFT code, 6 runs (97 to 103 atoms): 161 to 1,002 s each on 8 vCPUs (Intel Xeon).", "r²SCAN optical spectrum and HSE06 levels in our DFT code, 6 runs (97 to 103 atoms): 124 to 366 s each on 16 vCPUs (AMD EPYC, Intel Xeon)."]}